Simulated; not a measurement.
{"formula": "InGa3Sn3", "space_group": "P6_3/m", "property": "band gap", "method": {"name": "HSE06, without phonons or spin–orbit coupling", "program": "dft", "known_error": "In our tests HSE06 closed several narrow gaps, of up to 0.3 eV, and an optical one of 0.75 eV. A zero can also be false where the real crystal has a lower symmetry."}, "notes": ["The remaining notes are on the crystal's structure and ground state.", "r²SCAN puts grey tin, the reference for Sn, about 0.1 eV per atom too far below white tin, the metal (against the real difference in Mehl et al., arXiv:2010.07168). So a metal's formation energy can be about 0.1 eV too high for each Sn atom, as our fit to measured intermetallics also finds, with a wide scatter. That changes its energy above the hull only where elemental Sn is a competing phase."], "caution": "The crystal's structure or ground state is in some doubt; see the notes after the results.", "values": {"band_gap_eV": 0.0, "band_gap_with_spin_orbit_eV": null}, "structure": {"cell": {"a": 8.777, "c": 4.942}, "sites": [["In", "2c", "1/3", "2/3", 0.25], ["Ga", "6h", 0.0318, 0.2028, 0.25], ["Sn", "6h", 0.4328, 0.3584, 0.25]], "relaxed_in": "r²SCAN", "starting_structure": "a calculated one from the Alexandria database"}, "ground_state": {"method": "r²SCAN", "program": "dft", "energy_above_hull_meV_per_atom": 196, "band_gap_eV": 0.0, "band_gap_with_spin_orbit_eV": 0.0, "magnetic_order": "none"}, "notes_on_the_results": {"notes": ["HSE06 with spin–orbit coupling wasn't run, since so plain a metal would have no gap with it either.", "The remaining notes are on the crystal's structure and ground state.", "Started from a learned potential's guess instead, DFT relaxes the crystal into another form, with space group P6_3/m and 26.23 Å³ per atom, which is 51 meV per atom lower, and which the energy above the hull doesn't count."]}, "run_times": {"this_property": ["HSE06 single point with band energies (14 atoms, 54 k-points, bands at 8 k-points): 64 s on 16 vCPUs (Intel Xeon)."]}}